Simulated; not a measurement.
{"formula": "Cs3TlCe2Se6", "space_group": "C2/m", "property": "Bader charges", "method": {"name": "r²SCAN+rVV10, with Bader's analysis of the density", "program": "our DFT code", "known_error": "In our tests on over 100 crystals, our DFT code's and VASP's mean charges of an element differed by 0.01 e in the median, and by about 0.3 e at most, in perchlorates, where our DFT code's match a calculation with all the electrons."}, "notes": ["A Bader charge is not an oxidation state: in a salt it's usually smaller, and in an alloy it also counts how the atoms share the space.", "Our own script averages the atoms' charges, and gives any maximum of the density on a bond between two like atoms of a non-metal or metalloid to those atoms.", "The values leave out spin–orbit coupling.", "The remaining notes are on the crystal's structure and ground state.", "r²SCAN leaves the 4f electron of trivalent Ce at the Fermi level, which can make an insulator a metal. A partly filled 4f shell has several states in r²SCAN, and a calculation can end in one that is up to 0.1 eV per atom above the lowest.", "Without spin–orbit coupling, a narrow gap in r²SCAN+rVV10 of a compound of Sb, Te, Hg or Tl can be too wide as well as too narrow."], "caution": "The crystal's structure or ground state is in some doubt; see the notes after the results.", "structure": {"cell": {"a": 7.678, "b": 13.214, "c": 8.556, "beta": 106.97}, "sites": [["Cs", "2a", 0, 0, 0], ["Cs", "4g", 0, 0.3498, 0], ["Tl", "2d", 0, 0.5, 0.5], ["Ce", "4h", 0, 0.1682, 0.5], ["Se", "4i", 0.1927, 0, 0.684], ["Se", "8j", 0.2491, 0.1858, 0.3059]], "relaxed_in": "r²SCAN+rVV10", "starting_structure": "a calculated one from the Alexandria database"}, "values": {"mean_charges_e": {"Cs": 0.77, "Tl": 0.5, "Ce": 1.86, "Se": -1.09}, "mean_basin_volumes_Å3": {"Cs": 38.6, "Tl": 31.2, "Ce": 20.2, "Se": 37.9}}, "ground_state": {"method": "r²SCAN+rVV10", "program": "our DFT code", "energy_above_hull_meV_per_atom": 30, "magnetic_order": "none"}, "notes_on_the_results": {"notes": ["The remaining notes are on the crystal's structure and ground state.", "Its Ce comes out tetravalent, with no moment, which is doubtful in a compound without N, O, F or Cl: in our tests Ce was trivalent in all 30 such compounds that had a gap and a measured structure, though most of their formulas ask for that. So the real crystal, if it exists, may have moments on Ce, and then a narrower gap or none, whatever the method's usual error."]}, "run_times": {"this_property": ["Our DFT code, r²SCAN+rVV10 single point with Bader charges (12 atoms, 100 k-points): 67 s on 16 vCPUs (Intel Xeon)."]}}